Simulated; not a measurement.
{"material": "IrSn₂ on AlGaN₂(10-10)", "family": "contacts to nitride semiconductors", "design": {"semiconductor": "AlGaN2", "face": "(10-10)", "contact": "IrSn2"}, "name": "IrSn₂ on AlGaN₂(10-10)", "semiconductor": "AlGaN2", "semiconductor_face": "(10-10)", "contact": "IrSn2", "contact_structure": "relaxed from COD 9009019", "contact_space_group": "Fm-3m", "spin": "none, so any magnetic order is left out", "terminating_element": null, "segregated_element": null, "method": "Periodic cells of alternating semiconductor and contact, each with two interfaces and its own orientation of the contact, which takes the strain. The learned potential PET-MAD chose each cell's endings and arrangement. Our DFT code then relaxed all but the semiconductor's middle in r²SCAN (with that build's own PAW datasets, at 570 eV). That build's own runs of the bulk crystals set its energies and levels against tables of the crystals' lattices, energies of formation and HSE06 band edges. Those tables and the comparison with measurements were made beforehand, with older builds of our DFT code. The potential searched the cell twice, on slabs with 6 and with 12 Å of the contact, and the first structure was kept unless the second was over 0.02 J/m² lower by that potential. A barrier joins r²SCAN's Fermi level to the bulk's HSE06 band edges through the electrostatic potential in that middle, with spin–orbit coupling in the valence edge. It is the named face's, and the interface energy is the mean of that face's and the opposite one's. The interface energy is against the bulk semiconductor and the strained contact, whose strain energy is the learned potential's, at the chemical potentials given, which are in the middle of any range that is left free, and against the pure element for any added atoms. That with no reservoir has each cell at the potentials that favour it least, of those that the two crystals allow with the difference between the two mixed elements held as given. A relaxation has settled once its forces are under 0.12 eV/Å and the next step promises under 0.03 eV, or once they are under 0.35 eV/Å and two steps have gained under 0.03 eV.", "check_against_measurements": {"summary": "This method failed its comparison with measurements on such contacts. Against published electron barriers of 13 contacts on GaN and AlN, it was 1.16 eV off (root mean square), though studies of n-type and p-type layers differ by more than that among themselves. Within one study, the difference between two contacts was 1.00 eV off, which is worse than the 0.42 eV of predicting none. AlGaN₂, BN, most compounds and interface energies are unchecked. That comparison came before the search was made to favour stoichiometric faces, and a rerun of most of its cases was still worse than predicting none. The calculated gaps of GaN and AlN are 3.15 and 5.61 eV, against a measured 3.43 (Liu et al., MRS Proceedings) and 6.02 (Physical Review B 82, 075208, 2010). So these values are this method's, and aren't known to be a real contact's.", "properties": {}}, "notes": ["with one cell, the barrier is that of the arrangement found, and another search could give a different one", "this face is nonpolar, but the ordered crystal's two sides differ, so the barrier is one side's, and is rough, as the potential's slope in the semiconductor's middle is followed in a straight line to the face", "every interface is clean and at 0 K; the search lets the outer 3 to 4 Å of each crystal mix, which for a reactive metal can take up most or all of the contact, as that may be only 11 Å thick", "the search is short and can miss the lowest arrangement, and the barriers have no image lowering or band bending", "the k-mesh is shifted to leave out the zone's centre, so states at a band's very edge aren't sampled; a negative barrier means that the Fermi level lies in the band, and its size is rough", "VASP supplied the band edges' small steps from the k-mesh to the true extrema, and the spin–orbit shift", "the two mixed elements' chemical potentials differ as the energies of formation of AlN and GaN do, or as nearly as the contact allows", "in choosing the cells, any more or less N than a stoichiometric face has was priced at whichever end of the semiconductor's range of chemical potentials favours it least", "AlGaN₂ is an ordered crystal, which stands for the alloy with equal parts"], "electron_barrier_eV": 1.86, "hole_barrier_eV": 2.32, "hse06_band_gap_eV": 4.18, "interface_energy_J_per_m2": 1.86, "interface_energy_with_no_reservoir_J_per_m2": 2.08, "values_are": "means over the cells", "cells_without_a_result": 0, "barrier_standard_error_eV": 0.27, "barrier_standard_error_is": "from the 0.27 eV by which such a contact's cells usually scatter", "chemical_potentials_against_the_elements_eV": {"Al": -2.6, "Ga": -0.65, "N": -0.65, "Ir": -0.57, "Sn": -0.29}, "cells": [{"contact_face": "(100)", "contact_strains_percent": [6.8, -1.2], "area_angstrom2": 64.1, "formula": "Al36Ga36Ir12N72Sn30", "electron_barrier_eV": 1.86, "hole_barrier_eV": 2.32, "interface_energy_J_per_m2": 1.86, "rough_electron_barrier_at_the_opposite_face_eV": 1.44, "k_mesh": [4, 4, 1], "largest_force_eV_per_angstrom": 0.103, "relaxation_settled": true, "thickest_mixed_layer_angstrom": 0.0, "contact_atoms": 42, "contact_atoms_over_3.6_angstrom_from_the_semiconductors": 30, "structure_from_the_learned_potential": {"lattice_angstrom": [[-6.291, 0.0, 0.0], [-3.145, -10.195, 0.0], [-1.527, 0.761, 39.742]], "species": ["Sn", "Sn", "Sn", "Sn", "Sn", "Sn", "Ir", "Ir", "Ir", "Sn", "Sn", "Sn", "Sn", "Sn", "Sn", "N", "N", "N", "N", "Al", "Al", "Al", "Al", "Ga", "Ga", "N", "N", "N", "Ga", "Ga", "N", "N", "N", "Al", "Al", "Al", "N", "N", "Al", "N", "Ga", "N", "Ga", "N", "N", "Ga", "Ga", "Al", "N", "Al", "N", "Al", "N", "Al", "N", "Ga", "N", "Ga", "N", "Ga", "N", "Ga", "N", "Al", "N", "Al", "N", "Al", "N", "Al", "N", "Ga", "N", "Ga", "N", "Ga", "N", "Ga", "N", "Al", "N", "Al", "N", "Al", "N", "Al", "N", "Ga", "N", "Ga", "N", "Ga", "N", "Ga", "N", "Al", "N", "Al", "N", "Al", "N", "Al", "N", "Ga", "N", "Ga", "N", "Ga", "N", "Ga", "N", "Al", "N", "Al", "N", "Al", "N", "Al", "N", "Ga", "N", "Ga", "N", "Ga", "N", "Ga", "N", "Al", "Al", "Al", "N", "Al", "N", "N", "N", "N", "N", "Ga", "Ga", "Ga", "Ga", "N", "N", "Al", "Al", "N", "N", "N", "N", "Al", "Al", "N", "N", "Ga", "Ga", "Ga", "Ga", "N", "N", "Sn", "Sn", "Sn", "Sn", "Sn", "Sn", "Ir", "Ir", "Ir", "Sn", "Sn", "Sn", "Sn", "Sn", "Sn", "Ir", "Ir", "Ir", "Sn", "Sn", "Sn", "Sn", "Sn", "Sn", "Ir", "Ir", "Ir"], "cartesian_positions_angstrom": [[-6.416, -6.76, -16.881], [-3.26, -6.73, -16.873], [-0.075, 0.03, -16.806], [-3.233, 0.03, -16.782], [-3.234, -3.401, -16.656], [-6.385, -3.398, -16.642], [-4.83, -8.318, -15.265], [-1.668, -5.216, -15.231], [-4.777, -1.668, -15.109], [-3.326, -10.078, -13.851], [-6.61, -9.798, -13.825], [-2.931, -7.094, -13.723], [-6.188, -6.618, -13.718], [-3.124, -3.037, -13.355], [-6.349, -3.059, -13.33], [-3.142, -6.93, -11.52], [-6.287, -6.92, -11.491], [-3.14, -1.942, -11.324], [-6.282, -1.963, -11.295], [-3.16, -5.063, -11.277], [-3.155, -0.082, -11.241], [-6.302, -0.106, -11.213], [-6.274, -5.068, -11.204], [-4.715, -7.642, -10.577], [-7.862, -7.642, -10.575], [-4.728, -9.607, -10.428], [-7.879, -9.608, -10.426], [-1.582, -4.519, -10.414], [-1.575, -2.56, -10.405], [-4.706, -2.562, -10.404], [-4.706, -4.517, -10.376], [-7.864, -6.999, -8.717], [-4.715, -7.003, -8.717], [-7.867, -5.113, -8.584], [-1.578, 0.016, -8.579], [-4.721, 0.015, -8.579], [-1.575, -1.88, -8.605], [-4.714, -1.879, -8.603], [-4.711, -5.115, -8.57], [-6.292, -4.525, -7.711], [-6.291, -7.646, -7.756], [-3.149, -9.607, -7.71], [-3.144, -7.65, -7.754], [-6.295, -9.604, -7.71], [-3.142, -4.524, -7.703], [-6.29, -2.553, -7.701], [-3.145, -2.553, -7.695], [-3.144, -5.096, -5.881], [-3.146, -6.988, -5.932], [-6.291, -5.094, -5.884], [-6.291, -6.987, -5.933], [-3.145, -10.185, -5.884], [-6.291, -1.884, -5.9], [-6.291, -10.183, -5.884], [-3.145, -1.882, -5.897], [-4.718, -7.645, -4.994], [-4.718, -9.611, -4.994], [-7.864, -7.645, -4.994], [-7.864, -9.611, -4.994], [-1.573, -2.548, -4.994], [-1.573, -4.514, -4.994], [-4.718, -2.548, -4.994], [-4.718, -4.514, -4.994], [-1.573, -5.086, -3.178], [-7.864, -6.978, -3.178], [-4.718, -5.086, -3.178], [-4.718, -6.978, -3.178], [-7.864, -10.184, -3.178], [-4.718, -1.881, -3.178], [-4.718, -10.184, -3.178], [-1.573, -1.881, -3.178], [-3.145, -7.645, -2.27], [-3.145, -9.611, -2.27], [-6.291, -7.645, -2.27], [-6.291, -9.611, -2.27], [-6.291, -2.548, -2.27], [-6.291, -4.514, -2.27], [-3.145, -2.548, -2.27], [-3.145, -4.514, -2.27], [-6.291, -5.086, -0.454], [-6.291, -6.978, -0.454], [-3.145, -5.086, -0.454], [-3.145, -6.978, -0.454], [-6.291, -10.184, -0.454], [-3.145, -1.881, -0.454], [-3.145, -10.184, -0.454], [-6.291, -1.881, -0.454], [-7.864, -7.645, 0.454], [-7.864, -9.611, 0.454], [-4.718, -7.645, 0.454], [-4.718, -9.611, 0.454], [-4.718, -2.548, 0.454], [-4.718, -4.514, 0.454], [-1.573, -2.548, 0.454], [-1.573, -4.514, 0.454], [-4.718, -5.086, 2.27], [-4.718, -6.978, 2.27], [-1.573, -5.086, 2.27], [-7.864, -6.978, 2.27], [-4.718, -10.184, 2.27], [-1.573, -1.881, 2.27], [-7.864, -10.184, 2.27], [-4.718, -1.881, 2.27], [-6.291, -7.645, 3.178], [-6.291, -9.611, 3.178], [-3.145, -7.645, 3.178], [-3.145, -9.611, 3.178], [-3.145, -2.548, 3.178], [-3.145, -4.514, 3.178], [-6.291, -2.548, 3.178], [-6.291, -4.514, 3.178], [-3.145, -5.086, 4.994], [-3.145, -6.978, 4.994], [-6.291, -5.086, 4.994], [-6.291, -6.978, 4.994], [-3.145, -10.184, 4.994], [-6.291, -1.881, 4.994], [-6.291, -10.184, 4.994], [-3.145, -1.881, 4.994], [-4.717, -7.648, 5.885], [-4.718, -9.611, 5.923], [-7.864, -7.647, 5.888], [-7.864, -9.61, 5.923], [-1.573, -2.543, 5.892], [-1.573, -4.507, 5.89], [-4.718, -2.542, 5.892], [-4.718, -4.505, 5.888], [-4.717, -5.085, 7.683], [-7.862, -5.085, 7.688], [-1.571, 0.008, 7.742], [-4.714, -6.984, 7.708], [-4.717, 0.011, 7.742], [-7.866, -6.985, 7.715], [-4.721, -1.876, 7.722], [-1.576, -1.878, 7.723], [-6.288, -4.5, 8.574], [-3.147, -4.504, 8.577], [-6.286, -7.667, 8.585], [-3.148, -7.664, 8.604], [-6.292, -2.537, 8.613], [-3.15, -2.538, 8.612], [-6.288, -9.624, 8.682], [-3.145, -9.621, 8.686], [-6.283, -5.102, 10.362], [-3.147, -5.102, 10.362], [-6.28, -6.985, 10.392], [-3.154, -6.99, 10.436], [-6.3, -1.871, 10.467], [-3.154, -1.868, 10.469], [-3.143, 0.025, 10.526], [-6.287, 0.026, 10.528], [-1.568, -4.558, 11.205], [-4.716, -4.545, 11.226], [-1.582, -2.633, 11.294], [-4.722, -2.619, 11.322], [-7.842, -7.573, 11.313], [-4.738, -7.577, 11.372], [-7.858, -9.539, 11.422], [-4.717, -9.548, 11.434], [-7.947, -5.587, 13.276], [-4.66, -5.574, 13.289], [-4.572, -9.618, 13.64], [-7.81, -9.314, 13.645], [-4.976, -2.25, 13.865], [-1.661, -2.46, 13.879], [-6.318, -4.298, 15.084], [-3.199, -7.85, 15.192], [-3.21, -0.749, 15.232], [-7.919, -6.034, 16.617], [-4.763, -6.037, 16.622], [-4.755, -2.611, 16.817], [-4.777, -9.368, 16.822], [-7.942, -9.39, 16.829], [-1.603, -2.616, 16.841], [-3.196, -4.312, 18.272], [-6.344, -0.914, 18.345], [-6.355, -7.667, 18.292], [-4.764, -2.6, 19.927], [-4.79, -9.404, 19.862], [-7.924, -5.981, 19.79], [-7.912, -9.401, 19.876], [-4.778, -5.977, 19.792], [-1.644, -2.597, 19.939], [-6.357, -4.274, 21.415], [-3.196, -0.913, 21.482], [-3.209, -7.699, 21.378]]}, "structure_relaxed_in_r2scan": {"lattice_angstrom": [[-6.291, 0.0, 0.0], [-3.145, -10.195, 0.0], [-1.532, 0.73, 39.691]], "species": ["Sn", "Sn", "Sn", "Sn", "Sn", "Sn", "Ir", "Ir", "Ir", "Sn", "Sn", "Sn", "Sn", "Sn", "Sn", "N", "N", "N", "N", "Al", "Al", "Al", "Al", "Ga", "Ga", "N", "N", "N", "Ga", "Ga", "N", "N", "N", "Al", "Al", "Al", "N", "N", "Al", "N", "Ga", "N", "Ga", "N", "N", "Ga", "Ga", "Al", "N", "Al", "N", "Al", "N", "Al", "N", "Ga", "N", "Ga", "N", "Ga", "N", "Ga", "N", "Al", "N", "Al", "N", "Al", "N", "Al", "N", "Ga", "N", "Ga", "N", "Ga", "N", "Ga", "N", "Al", "N", "Al", "N", "Al", "N", "Al", "N", "Ga", "N", "Ga", "N", "Ga", "N", "Ga", "N", "Al", "N", "Al", "N", "Al", "N", "Al", "N", "Ga", "N", "Ga", "N", "Ga", "N", "Ga", "N", "Al", "N", "Al", "N", "Al", "N", "Al", "N", "Ga", "N", "Ga", "N", "Ga", "N", "Ga", "N", "Al", "Al", "Al", "N", "Al", "N", "N", "N", "N", "N", "Ga", "Ga", "Ga", "Ga", "N", "N", "Al", "Al", "N", "N", "N", "N", "Al", "Al", "N", "N", "Ga", "Ga", "Ga", "Ga", "N", "N", "Sn", "Sn", "Sn", "Sn", "Sn", "Sn", "Ir", "Ir", "Ir", "Sn", "Sn", "Sn", "Sn", "Sn", "Sn", "Ir", "Ir", "Ir", "Sn", "Sn", "Sn", "Sn", "Sn", "Sn", "Ir", "Ir", "Ir"], "cartesian_positions_angstrom": [[-6.451, -6.698, -16.858], [-3.284, -6.678, -16.838], [-0.095, 0.075, -16.813], [-3.248, 0.079, -16.779], [-3.229, -3.343, -16.664], [-6.4, -3.345, -16.636], [-4.853, -8.227, -15.269], [-1.729, -5.183, -15.168], [-4.742, -1.622, -15.118], [-3.39, -10.076, -13.871], [-6.635, -9.713, -13.831], [-2.827, -7.193, -13.733], [-6.105, -6.455, -13.718], [-3.143, -3.048, -13.407], [-6.355, -3.012, -13.383], [-3.137, -6.919, -11.515], [-6.287, -6.9, -11.453], [-3.139, -1.936, -11.338], [-6.28, -1.952, -11.287], [-3.165, -5.048, -11.309], [-3.157, -0.068, -11.274], [-6.309, -0.092, -11.236], [-6.266, -5.052, -11.2], [-4.712, -7.632, -10.586], [-7.863, -7.631, -10.574], [-4.732, -9.601, -10.425], [-7.881, -9.602, -10.422], [-1.584, -4.51, -10.419], [-1.578, -2.55, -10.421], [-4.7, -2.553, -10.416], [-4.698, -4.508, -10.364], [-7.866, -6.998, -8.702], [-4.711, -7.002, -8.704], [-7.87, -5.108, -8.604], [-1.58, 0.018, -8.597], [-4.722, 0.017, -8.596], [-1.576, -1.878, -8.603], [-4.712, -1.877, -8.599], [-4.708, -5.114, -8.581], [-6.293, -4.523, -7.712], [-6.29, -7.646, -7.762], [-3.15, -9.609, -7.707], [-3.144, -7.652, -7.756], [-6.295, -9.604, -7.708], [-3.139, -4.52, -7.7], [-6.29, -2.55, -7.712], [-3.144, -2.55, -7.701], [-3.143, -5.095, -5.89], [-3.145, -6.989, -5.926], [-6.292, -5.094, -5.895], [-6.29, -6.988, -5.929], [-3.146, -10.185, -5.893], [-6.291, -1.886, -5.899], [-6.291, -10.182, -5.893], [-3.145, -1.882, -5.893], [-4.718, -7.645, -4.994], [-4.718, -9.611, -4.994], [-7.864, -7.645, -4.994], [-7.864, -9.611, -4.994], [-1.573, -2.548, -4.994], [-1.573, -4.514, -4.994], [-4.718, -2.548, -4.994], [-4.718, -4.514, -4.994], [-1.573, -5.086, -3.178], [-7.864, -6.978, -3.178], [-4.718, -5.086, -3.178], [-4.718, -6.978, -3.178], [-7.864, -10.184, -3.178], [-4.718, -1.881, -3.178], [-4.718, -10.184, -3.178], [-1.573, -1.881, -3.178], [-3.145, -7.645, -2.27], [-3.145, -9.611, -2.27], [-6.291, -7.645, -2.27], [-6.291, -9.611, -2.27], [-6.291, -2.548, -2.27], [-6.291, -4.514, -2.27], [-3.145, -2.548, -2.27], [-3.145, -4.514, -2.27], [-6.291, -5.086, -0.454], [-6.291, -6.978, -0.454], [-3.145, -5.086, -0.454], [-3.145, -6.978, -0.454], [-6.291, -10.184, -0.454], [-3.145, -1.881, -0.454], [-3.145, -10.184, -0.454], [-6.291, -1.881, -0.454], [-7.864, -7.645, 0.454], [-7.864, -9.611, 0.454], [-4.718, -7.645, 0.454], [-4.718, -9.611, 0.454], [-4.718, -2.548, 0.454], [-4.718, -4.514, 0.454], [-1.573, -2.548, 0.454], [-1.573, -4.514, 0.454], [-4.718, -5.086, 2.27], [-4.718, -6.978, 2.27], [-1.573, -5.086, 2.27], [-7.864, -6.978, 2.27], [-4.718, -10.184, 2.27], [-1.573, -1.881, 2.27], [-7.864, -10.184, 2.27], [-4.718, -1.881, 2.27], [-6.291, -7.645, 3.178], [-6.291, -9.611, 3.178], [-3.145, -7.645, 3.178], [-3.145, -9.611, 3.178], [-3.145, -2.548, 3.178], [-3.145, -4.514, 3.178], [-6.291, -2.548, 3.178], [-6.291, -4.514, 3.178], [-3.145, -5.086, 4.994], [-3.145, -6.978, 4.994], [-6.291, -5.086, 4.994], [-6.291, -6.978, 4.994], [-3.145, -10.184, 4.994], [-6.291, -1.881, 4.994], [-6.291, -10.184, 4.994], [-3.145, -1.881, 4.994], [-4.716, -7.649, 5.896], [-4.717, -9.61, 5.915], [-7.865, -7.647, 5.902], [-7.863, -9.609, 5.917], [-1.573, -2.546, 5.903], [-1.572, -4.509, 5.888], [-4.718, -2.543, 5.903], [-4.717, -4.505, 5.883], [-4.714, -5.082, 7.689], [-7.859, -5.084, 7.698], [-1.569, 0.007, 7.743], [-4.709, -6.982, 7.708], [-4.714, 0.012, 7.747], [-7.864, -6.986, 7.721], [-4.718, -1.877, 7.72], [-1.574, -1.881, 7.719], [-6.282, -4.499, 8.573], [-3.144, -4.502, 8.577], [-6.278, -7.667, 8.599], [-3.15, -7.662, 8.627], [-6.291, -2.539, 8.625], [-3.148, -2.539, 8.626], [-6.282, -9.621, 8.672], [-3.144, -9.616, 8.672], [-6.268, -5.096, 10.373], [-3.143, -5.094, 10.377], [-6.261, -6.979, 10.39], [-3.158, -6.981, 10.448], [-6.301, -1.867, 10.452], [-3.152, -1.868, 10.459], [-3.133, 0.027, 10.531], [-6.286, 0.029, 10.524], [-1.556, -4.559, 11.196], [-4.706, -4.535, 11.235], [-1.581, -2.631, 11.305], [-4.72, -2.604, 11.348], [-7.834, -7.573, 11.283], [-4.738, -7.57, 11.43], [-7.852, -9.526, 11.385], [-4.707, -9.538, 11.433], [-7.936, -5.569, 13.314], [-4.647, -5.562, 13.328], [-4.422, -9.795, 13.644], [-7.714, -9.164, 13.634], [-5.072, -2.143, 13.857], [-1.786, -2.508, 13.89], [-6.292, -4.268, 15.091], [-3.259, -7.833, 15.133], [-3.254, -0.671, 15.215], [-7.932, -5.997, 16.596], [-4.764, -5.991, 16.617], [-4.776, -2.582, 16.79], [-4.822, -9.33, 16.773], [-7.995, -9.351, 16.795], [-1.632, -2.586, 16.823], [-3.216, -4.294, 18.254], [-6.382, -0.902, 18.307], [-6.393, -7.664, 18.254], [-4.803, -2.584, 19.892], [-4.827, -9.389, 19.824], [-7.957, -5.976, 19.763], [-7.955, -9.395, 19.836], [-4.808, -5.968, 19.761], [-1.667, -2.588, 19.898], [-6.38, -4.295, 21.377], [-3.228, -0.906, 21.446], [-3.239, -7.69, 21.348]]}}], "notes_on_the_results": {"notes": ["the search could add or remove atoms at the chemical potentials given, as if from a reservoir, and the interface energy includes what that gained; had the two crystals been their only source, with pure elements left over or the alloy's proportions shifted, the same cells would give 2.08 J/m², or less if those elements reacted in turn"]}, "run_times": ["structure search with the learned potential PET-MAD (178 atoms): 1,082 s on 16 vCPUs (AMD EPYC).", "structure search with the learned potential PET-MAD (186 atoms): 712 s on 16 vCPUs (AMD EPYC).", "r²SCAN relaxation of a contact's cell in our DFT code (186 atoms): 469 s on 16 vCPUs (Intel Xeon).", "r²SCAN single point of a contact's cell in our DFT code (186 atoms): 345 s on 32 vCPUs (Intel Xeon).", "r²SCAN single point of the bulk semiconductor in our DFT code (4 atoms): 5 s on 16 vCPUs (Intel Xeon).", "r²SCAN single points of the bulk references in our DFT code, 5 runs (1 to 4 atoms): 5 to 32 s each on 8 vCPUs (AMD EPYC, Intel Xeon).", "r²SCAN single points of the bulk references in our DFT code, 2 runs (1 to 4 atoms): 5 to 7 s each on 16 vCPUs (AMD EPYC)."]}